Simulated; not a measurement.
{"material": "amorphous Al₂Sr₂O₅ on 4H-SiC", "family": "amorphous insulators on GaN and silicon carbide", "design": {"channel": "4H-SiC", "host": "Sr", "guest": "Al", "share": 0.5, "nitrogen": 0}, "what": "one periodic stack of amorphous Al₂Sr₂O₅ and 4H-SiC(0001), with two interfaces", "formula": "Al24Sr24C120H24O72Si120", "method": "Quenched from the melt with the learned potential PET-MAD, and partly relaxed in r²SCAN with the channel's inner planes held. The barriers use this stack's line-up, HSE06 edges for the channel, and dielectric-dependent PBE0 edges for the vibrating glass. The channel is two mirrored halves, whose backs are capped with hydrogen and face each other across a gap.", "check_against_measurements": {"summary": "Barriers for holes were compared with 18 photoemission values from three groups, mostly of simple oxides on GaN. A change of insulator within one group's values was 0.63 eV off, against 1.03 eV for predicting no change, but among the metal oxides alone it was hardly better than predicting no change. Barriers for electrons failed the same check (1.6 eV off, no better than no change), and oxynitrides, the interface's own dipole and the other properties are unchecked.", "properties": {"barrier for holes": {"bar": "missed, with an error in a change of 0.63 eV, where 0.5 was allowed and predicting no change gives 1.03", "least_change_taken_as_resolved": "0.65 eV"}}, "failed": {"barrier for electrons": "an error in a change of 1.63 eV, against a bar of 0.50 and 1.60 for predicting no change"}}, "known_limit": "Against 12 measured cases on GaN and SiC, ten of this method's conduction edges were within about 0.8 eV, as often high as low. MgO's was about 3 eV too low, and that of an oxide of Al and Ti 1.5 eV too high. So a change in the barrier for electrons between insulators was no better than predicting none.", "caveats": ["By our own rule, a cell is partly crystallised if its cations' strongest Bragg peak is over half a perfect crystal's. Glassy ones have 0.15 to 0.4 of it, and some lie between.", "The hybrid's gaps of these glasses can miss those of real films by about 2 eV either way. Silica's is 9.9 eV against a measured 8.9 (Afanas'ev and Stesmans, 2000), and MgO's barriers on GaN are 2.3 eV for holes and 0.1 for electrons, against a measured 1.2 and 2.8 (Supardan and colleagues, 2019)."], "against_photoemission": "This very pair wasn't compared. In the check's Al₂O₃ on 4H-SiC, the insulator's conduction edge over the channel's valence edge is 0.82 eV below one group's measured value, and the barrier for holes is 0.71 eV above one group's measured value. In the check's Al₂Hf₂O₇ on 4H-SiC, the insulator's conduction edge over the channel's valence edge is 0.24 eV below one group's measured value, and the barrier for holes is 1.01 eV above one group's measured value. This design may miss by another amount.", "quench_ps": 13.8, "partly_crystallised": false, "strongest_bragg_peak_of_the_cations": 0.185, "barriers_ev": {"electrons": 0.269, "holes": 2.738}, "r2scan_gap_at_one_k_point_ev": 2.002, "largest_force_left_ev_angstrom": 0.053, "structure_from_learned_potential": {"lattice_angstrom": [[9.228, 5.328, 0.0], [-9.228, 5.328, 0.0], [0.0, 0.0, 48.734]], "sites_fractional": [["Si", 0.0001, 0.5024, 0.5617], ["Si", 0.1666, 0.8359, 0.5618], ["Si", 0.0003, 0.0063, 0.559], ["Si", 0.168, 0.3393, 0.5653], ["Si", 0.3367, 0.6723, 0.561], ["Si", 0.3314, 0.1708, 0.5638], ["Si", 0.5015, 0.5062, 0.5615], ["Si", 0.6689, 0.8407, 0.5625], ["Si", 0.4984, 0.0046, 0.566], ["Si", 0.6669, 0.338, 0.5632], ["Si", 0.8315, 0.6691, 0.5587], ["Si", 0.8336, 0.1722, 0.5644], ["C", 0.1674, 0.6696, 0.5496], ["C", 0.3329, 0.0032, 0.5506], ["C", 0.1683, 0.174, 0.5495], ["C", 0.3331, 0.5028, 0.5495], ["C", 0.5021, 0.8409, 0.5498], ["C", 0.5006, 0.3372, 0.5503], ["C", 0.6672, 0.6724, 0.5485], ["C", 0.8324, 0.006, 0.5492], ["C", 0.6652, 0.1702, 0.5511], ["C", 0.8328, 0.5018, 0.5487], ["C", 0.0006, 0.8358, 0.5481], ["C", 0.0013, 0.3368, 0.5504], ["Si", 0.167, 0.6671, 0.5106], ["Si", 0.3337, 0.0007, 0.5114], ["Si", 0.1675, 0.1689, 0.5109], ["Si", 0.3326, 0.4997, 0.5108], ["Si", 0.5007, 0.8355, 0.511], ["Si", 0.4999, 0.3335, 0.5111], ["Si", 0.6663, 0.6678, 0.5101], ["Si", 0.8324, 0.0013, 0.5106], ["Si", 0.666, 0.1668, 0.5117], ["Si", 0.8328, 0.4993, 0.5102], ["Si", 0.0006, 0.8338, 0.5098], ["Si", 0.0004, 0.3335, 0.5113], ["C", 0.1667, 0.5, 0.4979], ["C", 0.3333, 0.8333, 0.4979], ["C", 0.1667, 1.0, 0.4979], ["C", 0.3333, 0.3333, 0.4979], ["C", 0.5, 0.6667, 0.4979], ["C", 0.5, 0.1667, 0.4979], ["C", 0.6667, 0.5, 0.4979], ["C", 0.8333, 0.8333, 0.4979], ["C", 0.6667, 1.0, 0.4979], ["C", 0.8333, 0.3333, 0.4979], ["C", 0.0, 0.6667, 0.4979], ["C", 0.0, 0.1667, 0.4979], ["Si", 0.1667, 0.5, 0.459], ["Si", 0.3333, 0.8333, 0.459], ["Si", 0.1667, 1.0, 0.459], ["Si", 0.3333, 0.3333, 0.459], ["Si", 0.5, 0.6667, 0.459], ["Si", 0.5, 0.1667, 0.459], ["Si", 0.6667, 0.5, 0.459], ["Si", 0.8333, 0.8333, 0.459], ["Si", 0.6667, 1.0, 0.459], ["Si", 0.8333, 0.3333, 0.459], ["Si", 0.0, 0.6667, 0.459], ["Si", 0.0, 0.1667, 0.459], ["C", 0.1667, 0.6667, 0.4461], ["C", 0.3333, 0.0, 0.4461], ["C", 0.1667, 0.1667, 0.4461], ["C", 0.3333, 0.5, 0.4461], ["C", 0.5, 0.8333, 0.4461], ["C", 0.5, 0.3333, 0.4461], ["C", 0.6667, 0.6667, 0.4461], ["C", 0.8333, 0.0, 0.4461], ["C", 0.6667, 0.1667, 0.4461], ["C", 0.8333, 0.5, 0.4461], ["C", 0.0, 0.8333, 0.4461], ["C", 0.0, 0.3333, 0.4461], ["Si", 0.1667, 0.6667, 0.4073], ["Si", 0.3333, 0.0, 0.4073], ["Si", 0.1667, 0.1667, 0.4073], ["Si", 0.3333, 0.5, 0.4073], ["Si", 0.5, 0.8333, 0.4073], ["Si", 0.5, 0.3333, 0.4073], ["Si", 0.6667, 0.6667, 0.4073], ["Si", 0.8333, 0.0, 0.4073], ["Si", 0.6667, 0.1667, 0.4073], ["Si", 0.8333, 0.5, 0.4073], ["Si", 0.0, 0.8333, 0.4073], ["Si", 0.0, 0.3333, 0.4073], ["C", 1.0, 0.5, 0.3945], ["C", 0.1667, 0.8333, 0.3945], ["C", 0.0, 0.0, 0.3945], ["C", 0.1667, 0.3333, 0.3945], ["C", 0.3333, 0.6667, 0.3945], ["C", 0.3333, 0.1667, 0.3945], ["C", 0.5, 0.5, 0.3945], ["C", 0.6667, 0.8333, 0.3945], ["C", 0.5, 1.0, 0.3945], ["C", 0.6667, 0.3333, 0.3945], ["C", 0.8333, 0.6667, 0.3945], ["C", 0.8333, 0.1667, 0.3945], ["Si", 1.0, 0.5, 0.3557], ["Si", 0.1667, 0.8333, 0.3557], ["Si", 0.0, 0.0, 0.3557], ["Si", 0.1667, 0.3333, 0.3557], ["Si", 0.3333, 0.6667, 0.3557], ["Si", 0.3333, 0.1667, 0.3557], ["Si", 0.5, 0.5, 0.3557], ["Si", 0.6667, 0.8333, 0.3557], ["Si", 0.5, 1.0, 0.3557], ["Si", 0.6667, 0.3333, 0.3557], ["Si", 0.8333, 0.6667, 0.3557], ["Si", 0.8333, 0.1667, 0.3557], ["C", 0.1667, 0.6667, 0.3427], ["C", 0.3333, 0.0, 0.3427], ["C", 0.1667, 0.1667, 0.3427], ["C", 0.3333, 0.5, 0.3427], ["C", 0.5, 0.8333, 0.3427], ["C", 0.5, 0.3333, 0.3427], ["C", 0.6667, 0.6667, 0.3427], ["C", 0.8333, 0.0, 0.3427], ["C", 0.6667, 0.1667, 0.3427], ["C", 0.8333, 0.5, 0.3427], ["C", 0.0, 0.8333, 0.3427], ["C", 0.0, 0.3333, 0.3427], ["H", 0.1667, 0.6667, 0.3208], ["H", 0.3333, 0.0, 0.3208], ["H", 0.1667, 0.1667, 0.3208], ["H", 0.3333, 0.5, 0.3208], ["H", 0.5, 0.8333, 0.3208], ["H", 0.5, 0.3333, 0.3208], ["H", 0.6667, 0.6667, 0.3208], ["H", 0.8333, 0.0, 0.3208], ["H", 0.6667, 0.1667, 0.3208], ["H", 0.8333, 0.5, 0.3208], ["H", 0.0, 0.8333, 0.3208], ["H", 0.0, 0.3333, 0.3208], ["Si", 0.9975, 0.5035, 0.9985], ["Si", 0.1655, 0.8298, 0.0006], ["Si", 0.9993, 0.9964, 0.9988], ["Si", 0.1676, 0.3375, 0.9998], ["Si", 0.339, 0.6678, 0.9999], ["Si", 0.3326, 0.1673, 0.0021], ["Si", 0.5002, 0.4993, 0.001], ["Si", 0.666, 0.8324, 0.9997], ["Si", 0.5013, 0.0002, 0.0004], ["Si", 0.6669, 0.3329, 0.997], ["Si", 0.8319, 0.6724, 0.9995], ["Si", 0.8407, 0.1677, 0.9997], ["C", 0.169, 0.6657, 0.0123], ["C", 0.3337, 0.9989, 0.0135], ["C", 0.1635, 0.1665, 0.0123], ["C", 0.3338, 0.5, 0.0134], ["C", 0.5024, 0.8355, 0.0129], ["C", 0.5018, 0.3328, 0.0127], ["C", 0.6654, 0.6678, 0.0134], ["C", 0.8345, 0.9978, 0.0122], ["C", 0.6702, 0.1675, 0.0113], ["C", 0.8302, 0.5019, 0.0116], ["C", 0.0015, 0.834, 0.0129], ["C", 0.001, 0.3371, 0.0126], ["Si", 0.1669, 0.6661, 0.0513], ["Si", 0.3334, 0.9995, 0.052], ["Si", 0.1654, 0.1664, 0.0515], ["Si", 0.333, 0.4999, 0.0518], ["Si", 0.5005, 0.8337, 0.0517], ["Si", 0.5012, 0.3336, 0.0516], ["Si", 0.6666, 0.6669, 0.0518], ["Si", 0.8336, 0.9994, 0.0514], ["Si", 0.6676, 0.1674, 0.051], ["Si", 0.8324, 0.5001, 0.0508], ["Si", 0.0002, 0.8335, 0.0516], ["Si", 0.0002, 0.3344, 0.0514], ["C", 0.1667, 0.5, 0.0645], ["C", 0.3333, 0.8333, 0.0645], ["C", 0.1667, 1.0, 0.0645], ["C", 0.3333, 0.3333, 0.0645], ["C", 0.5, 0.6667, 0.0645], ["C", 0.5, 0.1667, 0.0645], ["C", 0.6667, 0.5, 0.0645], ["C", 0.8333, 0.8333, 0.0645], ["C", 0.6667, 1.0, 0.0645], ["C", 0.8333, 0.3333, 0.0645], ["C", 0.0, 0.6667, 0.0645], ["C", 0.0, 0.1667, 0.0645], ["Si", 0.1667, 0.5, 0.1033], ["Si", 0.3333, 0.8333, 0.1033], ["Si", 0.1667, 1.0, 0.1033], ["Si", 0.3333, 0.3333, 0.1033], ["Si", 0.5, 0.6667, 0.1033], ["Si", 0.5, 0.1667, 0.1033], ["Si", 0.6667, 0.5, 0.1033], ["Si", 0.8333, 0.8333, 0.1033], ["Si", 0.6667, 1.0, 0.1033], ["Si", 0.8333, 0.3333, 0.1033], ["Si", 0.0, 0.6667, 0.1033], ["Si", 0.0, 0.1667, 0.1033], ["C", 0.1667, 0.6667, 0.1163], ["C", 0.3333, 0.0, 0.1163], ["C", 0.1667, 0.1667, 0.1163], ["C", 0.3333, 0.5, 0.1163], ["C", 0.5, 0.8333, 0.1163], ["C", 0.5, 0.3333, 0.1163], ["C", 0.6667, 0.6667, 0.1163], ["C", 0.8333, 0.0, 0.1163], ["C", 0.6667, 0.1667, 0.1163], ["C", 0.8333, 0.5, 0.1163], ["C", 0.0, 0.8333, 0.1163], ["C", 0.0, 0.3333, 0.1163], ["Si", 0.1667, 0.6667, 0.155], ["Si", 0.3333, 0.0, 0.155], ["Si", 0.1667, 0.1667, 0.155], ["Si", 0.3333, 0.5, 0.155], ["Si", 0.5, 0.8333, 0.155], ["Si", 0.5, 0.3333, 0.155], ["Si", 0.6667, 0.6667, 0.155], ["Si", 0.8333, 0.0, 0.155], ["Si", 0.6667, 0.1667, 0.155], ["Si", 0.8333, 0.5, 0.155], ["Si", 0.0, 0.8333, 0.155], ["Si", 0.0, 0.3333, 0.155], ["C", 1.0, 0.5, 0.1678], ["C", 0.1667, 0.8333, 0.1678], ["C", 0.0, 0.0, 0.1678], ["C", 0.1667, 0.3333, 0.1678], ["C", 0.3333, 0.6667, 0.1678], ["C", 0.3333, 0.1667, 0.1678], ["C", 0.5, 0.5, 0.1678], ["C", 0.6667, 0.8333, 0.1678], ["C", 0.5, 1.0, 0.1678], ["C", 0.6667, 0.3333, 0.1678], ["C", 0.8333, 0.6667, 0.1678], ["C", 0.8333, 0.1667, 0.1678], ["Si", 1.0, 0.5, 0.2067], ["Si", 0.1667, 0.8333, 0.2067], ["Si", 0.0, 0.0, 0.2067], ["Si", 0.1667, 0.3333, 0.2067], ["Si", 0.3333, 0.6667, 0.2067], ["Si", 0.3333, 0.1667, 0.2067], ["Si", 0.5, 0.5, 0.2067], ["Si", 0.6667, 0.8333, 0.2067], ["Si", 0.5, 1.0, 0.2067], ["Si", 0.6667, 0.3333, 0.2067], ["Si", 0.8333, 0.6667, 0.2067], ["Si", 0.8333, 0.1667, 0.2067], ["C", 0.1667, 0.6667, 0.2196], ["C", 0.3333, 0.0, 0.2196], ["C", 0.1667, 0.1667, 0.2196], ["C", 0.3333, 0.5, 0.2196], ["C", 0.5, 0.8333, 0.2196], ["C", 0.5, 0.3333, 0.2196], ["C", 0.6667, 0.6667, 0.2196], ["C", 0.8333, 0.0, 0.2196], ["C", 0.6667, 0.1667, 0.2196], ["C", 0.8333, 0.5, 0.2196], ["C", 0.0, 0.8333, 0.2196], ["C", 0.0, 0.3333, 0.2196], ["H", 0.1667, 0.6667, 0.2416], ["H", 0.3333, 0.0, 0.2416], ["H", 0.1667, 0.1667, 0.2416], ["H", 0.3333, 0.5, 0.2416], ["H", 0.5, 0.8333, 0.2416], ["H", 0.5, 0.3333, 0.2416], ["H", 0.6667, 0.6667, 0.2416], ["H", 0.8333, 0.0, 0.2416], ["H", 0.6667, 0.1667, 0.2416], ["H", 0.8333, 0.5, 0.2416], ["H", 0.0, 0.8333, 0.2416], ["H", 0.0, 0.3333, 0.2416], ["O", 0.1436, 0.8278, 0.5961], ["Sr", 0.5799, 0.8543, 0.6721], ["O", 0.2683, 0.0186, 0.924], ["O", 0.9832, 0.1968, 0.8723], ["O", 0.3462, 0.7692, 0.7032], ["O", 0.2107, 0.3286, 0.8172], ["Sr", 0.271, 0.3789, 0.8659], ["O", 0.9898, 0.511, 0.5956], ["O", 0.0948, 0.7593, 0.7252], ["O", 0.7911, 0.9692, 0.9165], ["O", 0.9105, 0.6339, 0.8682], ["O", 0.327, 0.3116, 0.7638], ["O", 0.3502, 0.5657, 0.7424], ["Al", 0.5045, 0.6449, 0.9479], ["Sr", 0.9474, 0.2079, 0.8237], ["Sr", 0.3655, 0.3262, 0.9322], ["O", 0.395, 0.3428, 0.7088], ["O", 0.4909, 0.0089, 0.5995], ["Al", 0.2345, 0.8481, 0.7003], ["O", 0.8593, 0.3933, 0.8274], ["O", 0.1669, 0.3392, 0.966], ["Sr", 0.1784, 0.5885, 0.9329], ["O", 0.6505, 0.4193, 0.8009], ["O", 0.6871, 0.3641, 0.5975], ["Al", 0.9252, 0.754, 0.7257], ["Sr", 0.5971, 0.5542, 0.7702], ["Al", 0.9762, 0.7382, 0.6615], ["Sr", 0.6847, 0.1315, 0.9336], ["Sr", 0.1814, 0.6161, 0.63], ["O", 0.4976, 0.502, 0.9677], ["O", 0.4832, 0.2348, 0.6595], ["Al", 0.2185, 0.2062, 0.7927], ["Al", 0.4551, 0.7498, 0.7292], ["O", 0.1071, 0.1593, 0.9227], ["Al", 0.2854, 0.3724, 0.7334], ["O", 0.9368, 0.9132, 0.7395], ["O", 0.6509, 0.1537, 0.7836], ["Sr", 0.684, 0.8043, 0.8273], ["O", 0.7555, 0.2658, 0.8869], ["Al", 0.9868, 0.8377, 0.6056], ["O", 0.841, 0.6709, 0.5938], ["Sr", 0.6281, 0.4342, 0.8565], ["O", 0.8627, 0.1638, 0.9664], ["Al", 0.8941, 0.9273, 0.7741], ["O", 0.9883, 0.9845, 0.964], ["O", 0.8721, 0.8829, 0.8654], ["Sr", 0.1134, 0.5377, 0.7254], ["Al", 0.6798, 0.2794, 0.8105], ["O", 0.1766, 0.8402, 0.9666], ["Sr", 0.9042, 0.2125, 0.7563], ["O", 0.0708, 0.4838, 0.8713], ["Al", 0.0184, 0.2261, 0.9443], ["Sr", 0.6338, 0.5532, 0.6962], ["O", 0.6566, 0.671, 0.9248], ["Al", 0.3294, 0.9995, 0.9564], ["O", 0.8879, 0.7555, 0.6898], ["O", 0.8904, 0.5684, 0.6437], ["O", 0.5748, 0.1744, 0.8383], ["O", 0.3098, 0.0368, 0.7034], ["Al", 0.8019, 0.8276, 0.9408], ["Sr", 0.9847, 0.0581, 0.6955], ["O", 0.3961, 0.2502, 0.884], ["O", 0.597, 0.746, 0.712], ["Sr", 0.9206, 0.5935, 0.7877], ["Al", 0.944, 0.3239, 0.8877], ["O", 0.1711, 0.3443, 0.5988], ["Al", 0.5051, 0.6803, 0.6093], ["O", 0.1592, 0.7808, 0.6666], ["O", 0.8003, 0.0735, 0.6634], ["O", 0.3652, 0.6718, 0.9667], ["O", 0.3793, 0.5662, 0.9185], ["O", 0.9792, 0.3348, 0.9225], ["Al", 0.3488, 0.1971, 0.6849], ["O", 0.4741, 0.8375, 0.8074], ["O", 0.7816, 0.5883, 0.7376], ["Sr", 0.2934, 0.0143, 0.6322], ["O", 0.1162, 0.6683, 0.823], ["Al", 0.6255, 0.1139, 0.8673], ["O", 0.5103, 0.5295, 0.5948], ["O", 0.3498, 0.6783, 0.5947], ["O", 0.9939, 0.5174, 0.9657], ["O", 0.8249, 0.7631, 0.7916], ["Sr", 0.9833, 0.1255, 0.6287], ["Al", 0.9832, 0.819, 0.879], ["Sr", 0.8168, 0.5337, 0.9354], ["O", 0.4878, 0.897, 0.7508], ["O", 0.0309, 0.456, 0.7695], ["Al", 0.0918, 0.9962, 0.9333], ["O", 0.1035, 0.2962, 0.7225], ["Al", 0.5834, 0.9578, 0.7818], ["O", 0.6606, 0.8295, 0.5961], ["Sr", 0.6752, 0.1781, 0.6318], ["Sr", 0.5565, 0.7465, 0.8887], ["O", 0.8349, 0.1739, 0.5974], ["Sr", 0.3093, 0.9312, 0.8286], ["Sr", 0.403, 0.1114, 0.7543], ["O", 0.3294, 0.1771, 0.5967], ["O", 0.8318, 0.7006, 0.9666], ["O", 0.2788, 0.0806, 0.7961], ["Al", 0.3287, 0.0629, 0.889], ["O", 0.0286, 0.1063, 0.7847], ["O", 0.3271, 0.1532, 0.9686], ["Sr", 0.2564, 0.5755, 0.7979], ["O", 0.7038, 0.0027, 0.8615], ["O", 0.4547, 0.6396, 0.6432], ["Al", 0.9944, 0.5537, 0.848], ["O", 0.4662, 0.0144, 0.8866], ["Sr", 0.3734, 0.3615, 0.6301], ["Al", 0.8548, 0.0185, 0.8823], ["O", 0.5182, 0.584, 0.8524], ["O", 0.4861, 0.9988, 0.966], ["O", 0.9936, 0.9893, 0.5921], ["O", 0.17, 0.9357, 0.8712], ["O", 0.996, 0.8765, 0.6396], ["O", 0.6642, 0.3262, 0.9635], ["O", 0.1987, 0.1693, 0.6638], ["Al", 0.8415, 0.5195, 0.6098], ["O", 0.9612, 0.8352, 0.9168], ["O", 0.7526, 0.9679, 0.7807], ["O", 0.6592, 0.8215, 0.9654]]}, "structure_after_r2scan": {"lattice_angstrom": [[9.228, 5.328, 0.0], [-9.228, 5.328, 0.0], [0.0, 0.0, 48.734]], "sites_fractional": [["Si", 0.0005, 0.5009, 0.562], ["Si", 0.1672, 0.8343, 0.5615], ["Si", 0.999, 0.0029, 0.5597], ["Si", 0.1687, 0.3382, 0.5653], ["Si", 0.3369, 0.6705, 0.5611], ["Si", 0.3305, 0.1663, 0.5641], ["Si", 0.5016, 0.5032, 0.5611], ["Si", 0.6683, 0.8377, 0.5625], ["Si", 0.4986, 0.002, 0.5656], ["Si", 0.6663, 0.3348, 0.5631], ["Si", 0.8313, 0.6669, 0.5591], ["Si", 0.8347, 0.1698, 0.5644], ["C", 0.1675, 0.6676, 0.5497], ["C", 0.3334, 0.0013, 0.5504], ["C", 0.1673, 0.171, 0.5502], ["C", 0.3333, 0.5011, 0.5494], ["C", 0.502, 0.8386, 0.5497], ["C", 0.4995, 0.3336, 0.5505], ["C", 0.6676, 0.6701, 0.5485], ["C", 0.8324, 0.0035, 0.5494], ["C", 0.6662, 0.1681, 0.5512], ["C", 0.8329, 0.5001, 0.549], ["C", 0.0, 0.834, 0.5483], ["C", 0.0016, 0.3354, 0.5506], ["Si", 0.167, 0.6667, 0.5106], ["Si", 0.3338, 0.0003, 0.5113], ["Si", 0.1673, 0.1684, 0.5111], ["Si", 0.3325, 0.4994, 0.5108], ["Si", 0.5007, 0.8351, 0.511], ["Si", 0.4996, 0.3327, 0.5111], ["Si", 0.6666, 0.6675, 0.5101], ["Si", 0.8324, 0.0008, 0.5107], ["Si", 0.6662, 0.1664, 0.5117], ["Si", 0.8329, 0.4991, 0.5103], ["Si", 0.0002, 0.8335, 0.5099], ["Si", 0.0005, 0.3333, 0.5114], ["C", 0.1667, 0.5, 0.4979], ["C", 0.3333, 0.8333, 0.4979], ["C", 0.1667, 1.0, 0.4979], ["C", 0.3333, 0.3333, 0.4979], ["C", 0.5, 0.6667, 0.4979], ["C", 0.5, 0.1667, 0.4979], ["C", 0.6667, 0.5, 0.4979], ["C", 0.8333, 0.8333, 0.4979], ["C", 0.6667, 1.0, 0.4979], ["C", 0.8333, 0.3333, 0.4979], ["C", 0.0, 0.6667, 0.4979], ["C", 0.0, 0.1667, 0.4979], ["Si", 0.1667, 0.5, 0.459], ["Si", 0.3333, 0.8333, 0.459], ["Si", 0.1667, 1.0, 0.459], ["Si", 0.3333, 0.3333, 0.459], ["Si", 0.5, 0.6667, 0.459], ["Si", 0.5, 0.1667, 0.459], ["Si", 0.6667, 0.5, 0.459], ["Si", 0.8333, 0.8333, 0.459], ["Si", 0.6667, 1.0, 0.459], ["Si", 0.8333, 0.3333, 0.459], ["Si", 0.0, 0.6667, 0.459], ["Si", 0.0, 0.1667, 0.459], ["C", 0.1667, 0.6667, 0.4461], ["C", 0.3333, 0.0, 0.4461], ["C", 0.1667, 0.1667, 0.4461], ["C", 0.3333, 0.5, 0.4461], ["C", 0.5, 0.8333, 0.4461], ["C", 0.5, 0.3333, 0.4461], ["C", 0.6667, 0.6667, 0.4461], ["C", 0.8333, 0.0, 0.4461], ["C", 0.6667, 0.1667, 0.4461], ["C", 0.8333, 0.5, 0.4461], ["C", 0.0, 0.8333, 0.4461], ["C", 0.0, 0.3333, 0.4461], ["Si", 0.1667, 0.6667, 0.4073], ["Si", 0.3333, 0.0, 0.4073], ["Si", 0.1667, 0.1667, 0.4073], ["Si", 0.3333, 0.5, 0.4073], ["Si", 0.5, 0.8333, 0.4073], ["Si", 0.5, 0.3333, 0.4073], ["Si", 0.6667, 0.6667, 0.4073], ["Si", 0.8333, 0.0, 0.4073], ["Si", 0.6667, 0.1667, 0.4073], ["Si", 0.8333, 0.5, 0.4073], ["Si", 0.0, 0.8333, 0.4073], ["Si", 0.0, 0.3333, 0.4073], ["C", 1.0, 0.5, 0.3945], ["C", 0.1667, 0.8333, 0.3945], ["C", 0.0, 0.0, 0.3945], ["C", 0.1667, 0.3333, 0.3945], ["C", 0.3333, 0.6667, 0.3945], ["C", 0.3333, 0.1667, 0.3945], ["C", 0.5, 0.5, 0.3945], ["C", 0.6667, 0.8333, 0.3945], ["C", 0.5, 1.0, 0.3945], ["C", 0.6667, 0.3333, 0.3945], ["C", 0.8333, 0.6667, 0.3945], ["C", 0.8333, 0.1667, 0.3945], ["Si", 1.0, 0.5, 0.3557], ["Si", 0.1667, 0.8333, 0.3557], ["Si", 0.0, 0.0, 0.3557], ["Si", 0.1667, 0.3333, 0.3557], ["Si", 0.3333, 0.6667, 0.3557], ["Si", 0.3333, 0.1667, 0.3557], ["Si", 0.5, 0.5, 0.3557], ["Si", 0.6667, 0.8333, 0.3557], ["Si", 0.5, 1.0, 0.3557], ["Si", 0.6667, 0.3333, 0.3557], ["Si", 0.8333, 0.6667, 0.3557], ["Si", 0.8333, 0.1667, 0.3557], ["C", 0.1667, 0.6667, 0.3427], ["C", 0.3333, 0.0, 0.3427], ["C", 0.1667, 0.1667, 0.3427], ["C", 0.3333, 0.5, 0.3427], ["C", 0.5, 0.8333, 0.3427], ["C", 0.5, 0.3333, 0.3427], ["C", 0.6667, 0.6667, 0.3427], ["C", 0.8333, 0.0, 0.3427], ["C", 0.6667, 0.1667, 0.3427], ["C", 0.8333, 0.5, 0.3427], ["C", 0.0, 0.8333, 0.3427], ["C", 0.0, 0.3333, 0.3427], ["H", 0.1667, 0.6667, 0.3208], ["H", 0.3333, 0.0, 0.3208], ["H", 0.1667, 0.1667, 0.3208], ["H", 0.3333, 0.5, 0.3208], ["H", 0.5, 0.8333, 0.3208], ["H", 0.5, 0.3333, 0.3208], ["H", 0.6667, 0.6667, 0.3208], ["H", 0.8333, 0.0, 0.3208], ["H", 0.6667, 0.1667, 0.3208], ["H", 0.8333, 0.5, 0.3208], ["H", 0.0, 0.8333, 0.3208], ["H", 0.0, 0.3333, 0.3208], ["Si", 0.9962, 0.5002, 0.9985], ["Si", 0.163, 0.8282, 0.0009], ["Si", 0.9978, 0.9942, 0.9991], ["Si", 0.1658, 0.3335, 0.9995], ["Si", 0.3373, 0.6648, 0.9997], ["Si", 0.3317, 0.1644, 0.0019], ["Si", 0.4984, 0.4957, 0.0013], ["Si", 0.6642, 0.8288, 0.9999], ["Si", 0.5009, 0.9972, 0.0008], ["Si", 0.6652, 0.3297, 0.9971], ["Si", 0.8308, 0.6701, 0.9999], ["Si", 0.8391, 0.1643, 0.9997], ["C", 0.1677, 0.6639, 0.012], ["C", 0.3329, 0.9968, 0.0135], ["C", 0.1631, 0.164, 0.0122], ["C", 0.3318, 0.497, 0.0132], ["C", 0.5009, 0.8323, 0.0129], ["C", 0.5003, 0.3298, 0.0128], ["C", 0.6639, 0.6646, 0.0136], ["C", 0.8328, 0.995, 0.0124], ["C", 0.6695, 0.1651, 0.0114], ["C", 0.8294, 0.4996, 0.0116], ["C", 0.9997, 0.8321, 0.0132], ["C", 0.9999, 0.3342, 0.0124], ["Si", 0.1669, 0.6657, 0.0512], ["Si", 0.3333, 0.9991, 0.052], ["Si", 0.1653, 0.166, 0.0514], ["Si", 0.3324, 0.4993, 0.0517], ["Si", 0.5003, 0.8331, 0.0517], ["Si", 0.5008, 0.333, 0.0516], ["Si", 0.6662, 0.6664, 0.0518], ["Si", 0.8332, 0.9987, 0.0514], ["Si", 0.6676, 0.1669, 0.051], ["Si", 0.832, 0.4996, 0.0508], ["Si", 0.9999, 0.8333, 0.0518], ["Si", 0.0001, 0.3339, 0.0512], ["C", 0.1667, 0.5, 0.0645], ["C", 0.3333, 0.8333, 0.0645], ["C", 0.1667, 1.0, 0.0645], ["C", 0.3333, 0.3333, 0.0645], ["C", 0.5, 0.6667, 0.0645], ["C", 0.5, 0.1667, 0.0645], ["C", 0.6667, 0.5, 0.0645], ["C", 0.8333, 0.8333, 0.0645], ["C", 0.6667, 1.0, 0.0645], ["C", 0.8333, 0.3333, 0.0645], ["C", 0.0, 0.6667, 0.0645], ["C", 0.0, 0.1667, 0.0645], ["Si", 0.1667, 0.5, 0.1033], ["Si", 0.3333, 0.8333, 0.1033], ["Si", 0.1667, 1.0, 0.1033], ["Si", 0.3333, 0.3333, 0.1033], ["Si", 0.5, 0.6667, 0.1033], ["Si", 0.5, 0.1667, 0.1033], ["Si", 0.6667, 0.5, 0.1033], ["Si", 0.8333, 0.8333, 0.1033], ["Si", 0.6667, 1.0, 0.1033], ["Si", 0.8333, 0.3333, 0.1033], ["Si", 0.0, 0.6667, 0.1033], ["Si", 0.0, 0.1667, 0.1033], ["C", 0.1667, 0.6667, 0.1163], ["C", 0.3333, 0.0, 0.1163], ["C", 0.1667, 0.1667, 0.1163], ["C", 0.3333, 0.5, 0.1163], ["C", 0.5, 0.8333, 0.1163], ["C", 0.5, 0.3333, 0.1163], ["C", 0.6667, 0.6667, 0.1163], ["C", 0.8333, 0.0, 0.1163], ["C", 0.6667, 0.1667, 0.1163], ["C", 0.8333, 0.5, 0.1163], ["C", 0.0, 0.8333, 0.1163], ["C", 0.0, 0.3333, 0.1163], ["Si", 0.1667, 0.6667, 0.155], ["Si", 0.3333, 0.0, 0.155], ["Si", 0.1667, 0.1667, 0.155], ["Si", 0.3333, 0.5, 0.155], ["Si", 0.5, 0.8333, 0.155], ["Si", 0.5, 0.3333, 0.155], ["Si", 0.6667, 0.6667, 0.155], ["Si", 0.8333, 0.0, 0.155], ["Si", 0.6667, 0.1667, 0.155], ["Si", 0.8333, 0.5, 0.155], ["Si", 0.0, 0.8333, 0.155], ["Si", 0.0, 0.3333, 0.155], ["C", 1.0, 0.5, 0.1678], ["C", 0.1667, 0.8333, 0.1678], ["C", 0.0, 0.0, 0.1678], ["C", 0.1667, 0.3333, 0.1678], ["C", 0.3333, 0.6667, 0.1678], ["C", 0.3333, 0.1667, 0.1678], ["C", 0.5, 0.5, 0.1678], ["C", 0.6667, 0.8333, 0.1678], ["C", 0.5, 1.0, 0.1678], ["C", 0.6667, 0.3333, 0.1678], ["C", 0.8333, 0.6667, 0.1678], ["C", 0.8333, 0.1667, 0.1678], ["Si", 1.0, 0.5, 0.2067], ["Si", 0.1667, 0.8333, 0.2067], ["Si", 0.0, 0.0, 0.2067], ["Si", 0.1667, 0.3333, 0.2067], ["Si", 0.3333, 0.6667, 0.2067], ["Si", 0.3333, 0.1667, 0.2067], ["Si", 0.5, 0.5, 0.2067], ["Si", 0.6667, 0.8333, 0.2067], ["Si", 0.5, 1.0, 0.2067], ["Si", 0.6667, 0.3333, 0.2067], ["Si", 0.8333, 0.6667, 0.2067], ["Si", 0.8333, 0.1667, 0.2067], ["C", 0.1667, 0.6667, 0.2196], ["C", 0.3333, 0.0, 0.2196], ["C", 0.1667, 0.1667, 0.2196], ["C", 0.3333, 0.5, 0.2196], ["C", 0.5, 0.8333, 0.2196], ["C", 0.5, 0.3333, 0.2196], ["C", 0.6667, 0.6667, 0.2196], ["C", 0.8333, 0.0, 0.2196], ["C", 0.6667, 0.1667, 0.2196], ["C", 0.8333, 0.5, 0.2196], ["C", 0.0, 0.8333, 0.2196], ["C", 0.0, 0.3333, 0.2196], ["H", 0.1667, 0.6667, 0.2416], ["H", 0.3333, 0.0, 0.2416], ["H", 0.1667, 0.1667, 0.2416], ["H", 0.3333, 0.5, 0.2416], ["H", 0.5, 0.8333, 0.2416], ["H", 0.5, 0.3333, 0.2416], ["H", 0.6667, 0.6667, 0.2416], ["H", 0.8333, 0.0, 0.2416], ["H", 0.6667, 0.1667, 0.2416], ["H", 0.8333, 0.5, 0.2416], ["H", 0.0, 0.8333, 0.2416], ["H", 0.0, 0.3333, 0.2416], ["O", 0.1455, 0.8271, 0.5955], ["Sr", 0.5966, 0.8221, 0.6735], ["O", 0.2707, 0.002, 0.924], ["O", 0.9752, 0.1643, 0.8709], ["O", 0.3539, 0.7351, 0.7018], ["O", 0.1966, 0.2905, 0.8181], ["Sr", 0.2617, 0.3363, 0.8656], ["O", 0.9903, 0.508, 0.596], ["O", 0.1049, 0.731, 0.7231], ["O", 0.7939, 0.9557, 0.9166], ["O", 0.9127, 0.6091, 0.8691], ["O", 0.316, 0.2835, 0.7657], ["O", 0.3391, 0.5265, 0.7421], ["Al", 0.5019, 0.637, 0.9483], ["Sr", 0.934, 0.1723, 0.8221], ["Sr", 0.3711, 0.3168, 0.9323], ["O", 0.406, 0.306, 0.7128], ["O", 0.4928, 0.006, 0.5991], ["Al", 0.2442, 0.8158, 0.698], ["O", 0.8385, 0.3711, 0.8264], ["O", 0.1613, 0.3289, 0.9655], ["Sr", 0.1692, 0.5548, 0.9331], ["O", 0.6309, 0.352, 0.7882], ["O", 0.6847, 0.3566, 0.5975], ["Al", 0.9347, 0.724, 0.7241], ["Sr", 0.6069, 0.5363, 0.7627], ["Al", 0.9819, 0.716, 0.6606], ["Sr", 0.6851, 0.1209, 0.9337], ["Sr", 0.183, 0.5683, 0.6297], ["O", 0.4954, 0.495, 0.968], ["O", 0.5129, 0.2519, 0.6616], ["Al", 0.2129, 0.1722, 0.794], ["Al", 0.4542, 0.7038, 0.7278], ["O", 0.1148, 0.1449, 0.9225], ["Al", 0.2834, 0.337, 0.7338], ["O", 0.9358, 0.8743, 0.74], ["O", 0.6548, 0.1051, 0.7852], ["Sr", 0.6818, 0.7578, 0.8271], ["O", 0.7494, 0.234, 0.8851], ["Al", 0.99, 0.8334, 0.6058], ["O", 0.842, 0.6669, 0.5943], ["Sr", 0.6274, 0.3935, 0.8601], ["O", 0.86, 0.1559, 0.9665], ["Al", 0.8949, 0.883, 0.7749], ["O", 0.9874, 0.9855, 0.9638], ["O", 0.8658, 0.8511, 0.8659], ["Sr", 0.108, 0.4984, 0.7241], ["Al", 0.6686, 0.2404, 0.8087], ["O", 0.1694, 0.8418, 0.9671], ["Sr", 0.903, 0.158, 0.7542], ["O", 0.0612, 0.449, 0.8688], ["Al", 0.0147, 0.1993, 0.9445], ["Sr", 0.6505, 0.503, 0.6917], ["O", 0.6544, 0.6601, 0.9254], ["Al", 0.33, 0.9921, 0.9569], ["O", 0.8961, 0.7363, 0.6891], ["O", 0.8701, 0.5455, 0.6445], ["O", 0.5668, 0.1428, 0.8375], ["O", 0.3212, 0.0049, 0.6965], ["Al", 0.7984, 0.818, 0.9413], ["Sr", 0.0011, 0.0248, 0.6925], ["O", 0.401, 0.2245, 0.8847], ["O", 0.5901, 0.6814, 0.712], ["Sr", 0.9091, 0.5397, 0.7843], ["Al", 0.9386, 0.2929, 0.8865], ["O", 0.1741, 0.3472, 0.5992], ["Al", 0.5057, 0.6733, 0.6087], ["O", 0.1586, 0.7416, 0.665], ["O", 0.8136, 0.0545, 0.6643], ["O", 0.3619, 0.6653, 0.9664], ["O", 0.3783, 0.5506, 0.9191], ["O", 0.9738, 0.3047, 0.9213], ["Al", 0.3639, 0.1797, 0.6847], ["O", 0.4684, 0.7902, 0.8072], ["O", 0.7984, 0.5502, 0.7344], ["Sr", 0.2962, 0.9924, 0.632], ["O", 0.1071, 0.6308, 0.8208], ["Al", 0.6182, 0.0792, 0.8662], ["O", 0.5114, 0.5239, 0.5944], ["O", 0.3509, 0.6747, 0.5949], ["O", 0.9909, 0.5103, 0.9656], ["O", 0.8219, 0.7135, 0.7908], ["Sr", 0.9954, 0.1308, 0.6281], ["Al", 0.9826, 0.7947, 0.8797], ["Sr", 0.8159, 0.5308, 0.9364], ["O", 0.5052, 0.851, 0.7497], ["O", 0.0223, 0.4021, 0.7682], ["Al", 0.0944, 0.9797, 0.934], ["O", 0.105, 0.2574, 0.721], ["Al", 0.5829, 0.9103, 0.7819], ["O", 0.6597, 0.8248, 0.5961], ["Sr", 0.6768, 0.1663, 0.6309], ["Sr", 0.548, 0.7154, 0.8875], ["O", 0.8396, 0.1704, 0.5976], ["Sr", 0.3017, 0.8908, 0.8278], ["Sr", 0.4411, 0.1377, 0.7592], ["O", 0.3258, 0.1645, 0.5973], ["O", 0.8322, 0.6996, 0.9671], ["O", 0.2893, 0.0609, 0.7979], ["Al", 0.3276, 0.0356, 0.8891], ["O", 0.0254, 0.0617, 0.7859], ["O", 0.3265, 0.1465, 0.9684], ["Sr", 0.2506, 0.5318, 0.7964], ["O", 0.6954, 0.9671, 0.8607], ["O", 0.4557, 0.625, 0.6424], ["Al", 0.9864, 0.5255, 0.8468], ["O", 0.4613, 0.9833, 0.8861], ["Sr", 0.3919, 0.3518, 0.6297], ["Al", 0.8476, 0.9885, 0.8817], ["O", 0.5161, 0.5415, 0.8537], ["O", 0.4864, 0.9929, 0.9664], ["O", 0.9893, 0.9822, 0.593], ["O", 0.1687, 0.9095, 0.8712], ["O", 0.008, 0.8633, 0.6404], ["O", 0.6609, 0.3212, 0.9635], ["O", 0.219, 0.1618, 0.6634], ["Al", 0.8388, 0.5119, 0.6096], ["O", 0.9628, 0.8192, 0.9172], ["O", 0.7523, 0.9194, 0.7827], ["O", 0.6559, 0.8144, 0.9655]]}, "definitions": "The barrier for holes is the channel's valence edge less the insulator's, and that for electrons is the insulator's conduction edge less the channel's. By our own rule, the glass's valence edge passes over one filled level for every 20 anions, which in oxides usually puts it 0.2 to 0.7 eV under the highest, and with nitrogen can put it further. Its conduction edge passes over up to as many empty levels that are spread over fewer than ten atoms.", "run_times": ["r²SCAN and HSE06 on the channel's crystal (8 atoms): 8 s on 16 vCPUs (Intel Xeon).", "melt, quench and vibrations of the glass with PET-MAD, 6 runs (108 atoms): 1,453 to 2,055 s each on 4 vCPUs (AMD EPYC).", "r²SCAN relaxation of the glass in the DFT code, 6 runs (108 atoms): 130 to 742 s each on 16 vCPUs (AMD EPYC).", "levels of the glass in the DFT code, once with HSE06 and twice with dielectric-dependent PBE0, 6 runs (108 atoms): 203 to 327 s each on 16 vCPUs (AMD EPYC).", "melt and quench of the insulator on the channel with PET-MAD, 10 runs (288 atoms): 897 to 3,015 s each on 16 vCPUs (AMD EPYC, Intel Xeon).", "r²SCAN relaxation of the stack in the DFT code, 10 runs (384 atoms): 194 to 441 s each on 16 vCPUs (AMD EPYC, Intel Xeon)."]}